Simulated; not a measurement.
{"formula": "Sr6AgGa", "space_group": "I4/mmm", "property": "plasma frequency and Fermi velocity", "method": {"name": "r²SCAN", "program": "The DFT code and BoltzTraP2 26.3.1", "known_error": "In our tests on 28 metals, its plasma frequencies missed the measured ones by 13% in the median and were mostly too high, most of all in the magnets Fe and FeSn, at 1.7 and 2.6 times the measured."}, "notes": ["BoltzTraP2 interpolated the bands from 90 irreducible k-points. The sums over the Fermi surface are at 300 K, without spin–orbit coupling. The plasma frequency is Drude's, unscreened. All electrons are taken to have one mean free path λ, which isn't calculated. Correlations that make electrons heavier are left out.", "These are the figures of the magnetic order that is given, and can change much with that order."], "caution": "The crystal's structure or ground state is in some doubt; see the notes after the results.", "values": {"plasma_frequency_eV": 1.73, "rms_fermi_velocity_1e5_m_per_s": 3.08, "resistivity_times_mean_free_path_1e-16_ohm_m2": 56.7, "lowest_plasma_frequency_eV": 0.79, "highest_plasma_frequency_eV": 2.05, "resistivity_times_mean_free_path_along_best_axis_1e-16_ohm_m2": 42.2, "resistivity_times_mean_free_path_along_worst_axis_1e-16_ohm_m2": 181}, "structure": {"cell": {"a": 5.632, "c": 21.216}, "sites": [["Sr", "4e", 0, 0, 0.2522], ["Sr", "8g", 0, 0.5, 0.0875], ["Ag", "2a", 0, 0, 0], ["Ga", "2b", 0, 0, 0.5]], "relaxed_in": "r²SCAN", "starting_structure": "a calculated one from the Alexandria database"}, "ground_state": {"method": "r²SCAN", "program": "dft", "energy_above_hull_meV_per_atom": 32, "magnetic_order": "antiferromagnetic"}, "notes_on_the_results": {"notes": ["The plasma frequency is 2.05 eV in the ab plane and 0.79 along c, with a root mean square of 1.73. On their own k-mesh, these sums have 0.51 states per eV and atom at the Fermi level.", "The resistivity times λ is 42.2 × 10⁻¹⁶ Ω m² in the ab plane and 181 along c, with a harmonic mean of 56.7.", "The remaining notes are on the crystal's structure and ground state.", "Only some starts reach its moments, and DFT often gives such a metal moments that the real one lacks, so this one's may not be real."]}, "run_times": {"this_property": ["r²SCAN single point with band energies, 5 runs (16 atoms, 243 k-points, spin-polarised): from 31 s (bands at 24 k-points) to 1.9 min (bands at 320 k-points) on 16 vCPUs (AMD EPYC), summing to 5.8 min.", "BoltzTraP2, band interpolation and Boltzmann transport, 3 runs (16 atoms): from 3 s (24 bands, 24 irreducible k-points) to 3 s (24 bands, 90 irreducible k-points) on 4 vCPUs (Intel Xeon), summing to 9 s.", "Together these used 93 vCPU-minutes."]}}